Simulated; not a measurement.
{"formula": "Mg16VAl12", "space_group": "R3m", "property": "electric field gradients and quadrupole couplings", "method": {"name": "r²SCAN", "program": "dft", "known_error": "In our tests on 74 crystals, none a known magnet or with a U, 83 quadrupole couplings lay typically 10% from the measured ones, but small ones can be far off, and in four salts with nearly degenerate d orbitals Fe's Mössbauer splittings were mostly 1.6 to 3 times too large."}, "notes": ["The gradients are for atoms at rest. Vzz is the tensor's principal value of largest size. A coupling is the size of eQVzz/h, for the isotope's tabulated quadrupole moment Q (Stone, IAEA, INDC(NDS)-0833, 2021). A site's number counts its element's sites in the structure's order.", "The remaining notes are on the crystal's structure and ground state.", "r²SCAN can give a metal moments that are too large, or that the real one lacks, and can choose the wrong order."], "caution": "Some of these results are doubtful; see the notes after them.", "values": {"sites": {"Mg1": {"Vzz_1e21_V_per_m2": -0.68, "asymmetry": 0.01, "isotope": "25Mg", "quadrupole_coupling_size_MHz": 3.29, "highest_NQR_line_MHz": 0.986}, "Mg2": {"Vzz_1e21_V_per_m2": -0.46, "asymmetry": 0.64, "isotope": "25Mg", "quadrupole_coupling_size_MHz": 2.21, "highest_NQR_line_MHz": 0.62}, "Mg3": {"Vzz_1e21_V_per_m2": 0.13, "asymmetry": 0.33, "isotope": "25Mg", "quadrupole_coupling_size_MHz": 0.634, "highest_NQR_line_MHz": 0.186}, "Mg4": {"Vzz_1e21_V_per_m2": -0.34, "asymmetry": 0.63, "isotope": "25Mg", "quadrupole_coupling_size_MHz": 1.64, "highest_NQR_line_MHz": 0.462}, "Mg5": {"Vzz_1e21_V_per_m2": -0.47, "asymmetry": 0.74, "isotope": "25Mg", "quadrupole_coupling_size_MHz": 2.28, "highest_NQR_line_MHz": 0.628}, "V": {"Vzz_1e21_V_per_m2": null}, "Al1": {"Vzz_1e21_V_per_m2": -0.21, "asymmetry": 0.1, "Vzz_axis": "towards a neighbouring Mg", "isotope": "27Al", "quadrupole_coupling_size_MHz": 0.728, "highest_NQR_line_MHz": 0.218}, "Al2": {"Vzz_1e21_V_per_m2": -0.16, "asymmetry": 0.16, "isotope": "27Al", "quadrupole_coupling_size_MHz": 0.559, "highest_NQR_line_MHz": 0.167}, "Al3": {"Vzz_1e21_V_per_m2": -0.84, "asymmetry": 0.23, "isotope": "27Al", "quadrupole_coupling_size_MHz": 2.97, "highest_NQR_line_MHz": 0.881}}}, "structure": {"cell": {"a": 14.616, "c": 9.14}, "sites": [["Mg", "3a", 0, 0, 0], ["Mg", "9b", 0.1004, 0.8996, 0.4965], ["Mg", "9b", 0.1166, 0.8834, 0.8893], ["Mg", "9b", 0.2015, 0.7985, 0.1194], ["Mg", "18c", 0.0386, 0.3605, 0.3647], ["V", "3a", 0, 0, 0.312], ["Al", "9b", 0.209, 0.791, 0.6079], ["Al", "9b", 0.2709, 0.7291, 0.3716], ["Al", "18c", 0.0011, 0.1824, 0.1879]], "relaxed_in": "r²SCAN", "starting_structure": "a calculated one from the Alexandria database"}, "ground_state": {"method": "r²SCAN", "program": "dft", "energy_above_hull_meV_per_atom": 59, "magnetic_order": "antiferromagnetic"}, "notes_on_the_results": {"notes": ["In 10²¹ V/m², Vzz comes out as −0.28 (asymmetry 0.12) at V. That isn't given as a value, since it changes much with the k-points.", "At Al1, a coarser mesh of k-points changes the gradient by 15%.", "At Al2, a coarser mesh of k-points changes the gradient by 19%.", "By Löwdin's projections, Al1's p orbital along the axis of Vzz holds 1.13 electrons, and the two across it 0.99 each on average; Al2's p orbital along the axis of Vzz holds 1.08 electrons, and the two across it 1.00 each on average; Al3's p orbital along the axis of Vzz holds 1.10 electrons, and the two across it 0.97 each on average. These counts move charge from anions to cations, so they compare only between sites with like neighbours, and to about 0.03 electron. In our tests an imbalance of under 0.2 electron followed the gradient poorly.", "At Mg1, Mg2, Mg3, Mg4 and Mg5, a coarser mesh of k-points may change the gradient by up to a quarter, or by 0.04 × 10²¹ V/m² where it is small.", "The gradients are those of the magnetic state, whose order, uneven filling of the orbitals or slight distortion can give a site a gradient or an asymmetry that the structure's symmetry forbids. Where it makes a site's atoms differ, the largest is given. Vzz runs from −0.21 to −0.18 at Al1, from −0.158 to −0.117 at Al2, from −0.84 to −0.80 at Al3 and from −0.47 to −0.45 at Mg5. An NQR line leaves out the hyperfine field of that order, which would split it."]}, "run_times": {"this_property": ["r²SCAN single point with electric field gradients, 2 runs (58 atoms, spin-polarised): 2.6 min (48 k-points) and 3.8 min (96 k-points) on 16 vCPUs.", "r²SCAN single point (58 atoms, 108 k-points, spin-polarised): 7.2 min on 16 vCPUs (Intel Xeon).", "Together these used 3.6 vCPU-hours."]}}